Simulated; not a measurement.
{"material": "amorphous SiO₂/largely crystalline HfO₂ with an oxide layer of Nb, at 10.9×10¹⁴ cations/cm²", "family": "thinner and thicker dipole layers between amorphous silica and largely crystalline hafnia", "design": {"dopant": "Nb", "codopant": null, "share": 50, "cations": 12}, "added_cations_1e14_per_cm2": {"Nb": 10.88}, "method": "Learned potentials made this structure. NEP89 quenched the two films, and PET-MAD relaxed them, and then, with every mass set to 25 u, melted the middle of the stack at 5000 K, held it at 3200 K for 4.5 ps, cooled it to 1400 K in 9 ps and then to 100 K, and relaxed it. r²SCAN at 500 eV (PAW, Γ point, dipole correction) then relaxed it for up to 12 steps, towards 0.12 eV/Å. Atoms tagged 0 stayed where the potentials put them, and those tagged 2 moved as one body. The undoped stacks' and crystalline oxides' values were calculated beforehand in the DFT code, with the same PAW files. A threshold shift is the vacuum step of a blank, which is the same stack with a layer of HfO₂, less this stack's. The blank's layer has as many cations as this one. What HSE06 adds to the blank is taken from a blank with eight. No cell was tested for whether bonds still join the silica to the hafnia.", "check_against_measurements": "At this dose the method failed its check. With La, Al and Y, mean shifts from the blank were 0.37 V off, where predicting no shift gives 0.29, though the three came out in the measured order. From the stack with no layer, which wasn't the check's zero, they were 0.20 V off. The measured values were interpolated or scaled from other doses, and the other elements and quantities are unchecked at this one. No measured shift was compared for Nb.", "limits": "There is no silicon channel, gate metal or fixed charge, and the layer was put at the interface by hand. The potentials have no explicit long-range electrostatics. PET-MAD's energies favour large dipoles more than r²SCAN's do, so it probably exaggerates differences between layers. The slab's free faces can set its gap. The melt's height is fixed by an assumed volume for each oxide, which the added thickness mostly repeats.", "note": "This is one small glass. Its step scatters from glass to glass by 0.6 to 1.2 V, depending on the layer, so only the mean of many is a prediction. A state's shares are as the DFT code divides it among the atoms, and another division would give other shares.", "zero_of_the_shifts": "The blank only adds HfO₂ to HfO₂, which should shift nothing, yet its vacuum step lies 0.41 ± 0.05 V from that of the stack with no layer, for an unknown cause. So the zero of these shifts is unsure by about that much, and those from the blank were mostly more negative than the measured ones.", "threshold_shift_of_all_cells_V": {"mean": -0.447, "standard_error": 0.063, "cells": 127, "mean_from_the_stack_with_no_layer": -0.03}, "r2SCAN": {"vacuum_step_hafnia_less_silica_eV": -1.917, "slab_gap_eV": 0.495, "highest_filled_state_shares": {"O": 0.94, "Si": 0.06, "Hf": 0.0, "Nb": 0.0}, "lowest_empty_state_shares": {"O": 0.3, "Si": 0.0, "Hf": 0.01, "Nb": 0.69}, "threshold_shift_V": 0.001, "largest_force_left_eV_per_angstrom": 0.078, "dopants": {"Nb": {"effective_coordination_number": 5.0, "oxygen_bond_angstrom": 1.935, "share_of_its_oxygens_on_Si": 0.24, "share_of_its_oxygens_on_Hf": 0.43}}, "Si_O_Si_bridges": 42, "oxygens_on_one_Si": 12, "O_O_bonds": 0}, "structure_from_the_learned_potentials": {"cell_angstrom": [10.5, 10.5, 31.0], "elements": "O Si Si Si O O O Si O O O Si Si O Si O Si Si Si O Si O O Si O O O Si Si O O O O O Si O O Si O O Si O O O O Si O O Si O O O O Si O Si O O O Si Si O O Si O O O O O O O O O O O O O O O Hf O O O Hf O O O Hf O O Hf O Hf O O O O Hf O O O Hf O O Hf O O Hf Hf Hf O O O Hf O Hf O O O O O Hf Hf Hf Hf O O O Hf Hf O O Hf O O O Hf Hf Hf O Hf O O O O O O O Nb O O O O Nb O O O O O Nb O Nb O O O Nb O O O Nb O O Nb O O Nb Nb Nb O O O O O O Nb Nb", "tags": "001111000001101110010001101001100011101001111100110101001111100011011110122121111112121212212111211222211221211221212212121221111222122211212221111111111111111111111111111111111111111111", "positions_angstrom": [[3.377, 3.662, 5.707], [4.443, 4.417, 6.69], [7.224, 6.702, 8.858], [1.908, 1.636, 13.889], [7.626, 9.813, 11.209], [2.1, 7.561, 11.565], [4.053, 10.207, 8.155], [3.452, 9.07, 7.152], [10.32, 10.194, 5.52], [0.429, 7.787, 6.803], [9.6, 4.135, 7.018], [0.623, 10.458, 16.08], [4.361, 10.315, 9.736], [0.727, 4.237, 5.063], [1.594, 4.548, 14.612], [3.211, 0.692, 10.447], [0.482, 7.473, 11.112], [1.226, 7.245, 8.152], [0.24, 4.218, 8.137], [3.024, 1.289, 20.101], [5.361, 7.169, 6.635], [0.87, 9.965, 7.975], [9.397, 2.346, 5.029], [8.752, 9.086, 10.342], [0.757, 1.372, 9.815], [4.699, 8.564, 6.248], [8.176, 1.838, 10.437], [9.644, 3.925, 5.431], [10.428, 0.563, 8.65], [9.886, 9.448, 16.074], [9.238, 10.189, 9.258], [4.219, 6.012, 6.568], [7.773, 5.666, 7.662], [6.551, 6.678, 5.643], [2.076, 1.797, 10.698], [5.143, 3.947, 10.636], [9.966, 3.742, 9.501], [0.819, 9.331, 6.475], [1.031, 0.462, 14.582], [2.749, 7.837, 7.99], [1.814, 3.294, 5.909], [8.278, 7.789, 9.426], [1.732, 1.734, 12.292], [2.05, 7.711, 14.345], [6.055, 5.214, 12.727], [3.562, 7.371, 10.73], [6.019, 4.172, 6.298], [0.948, 5.666, 8.248], [6.962, 0.826, 11.119], [5.786, 0.508, 9.966], [9.992, 1.498, 7.397], [9.912, 8.645, 11.426], [1.41, 1.772, 5.499], [3.807, 4.292, 9.777], [2.364, 9.515, 6.024], [7.235, 5.285, 6.153], [8.243, 6.592, 13.03], [2.606, 3.304, 10.286], [0.652, 7.745, 9.538], [9.019, 3.179, 10.728], [6.367, 4.85, 11.196], [4.112, 3.984, 8.215], [5.928, 7.349, 8.163], [10.37, 1.303, 5.815], [6.517, 6.071, 10.162], [9.865, 3.362, 12.131], [1.483, 3.366, 7.507], [6.408, 1.422, 12.452], [4.161, 8.746, 10.205], [7.909, 4.315, 11.188], [3.465, 5.921, 9.971], [8.346, 4.826, 5.036], [8.811, 9.246, 21.892], [3.373, 5.295, 24.153], [10.372, 0.044, 24.15], [0.206, 9.428, 20.294], [6.872, 7.823, 23.963], [8.701, 1.363, 18.304], [1.702, 3.207, 18.327], [3.273, 5.187, 21.809], [4.87, 6.547, 22.392], [1.732, 3.815, 22.027], [3.12, 9.37, 20.265], [10.373, 3.821, 25.539], [9.662, 3.746, 16.964], [8.621, 2.528, 25.91], [8.814, 9.171, 18.905], [1.622, 1.158, 24.433], [4.83, 3.874, 22.319], [5.122, 7.78, 25.918], [3.373, 3.82, 25.536], [7.35, 1.984, 20.239], [5.124, 1.157, 24.433], [4.416, 7.113, 12.102], [1.831, 6.598, 22.338], [5.086, 9.14, 21.897], [3.371, 2.569, 23.949], [8.77, 0.127, 20.283], [5.133, 1.336, 22.043], [1.626, 4.968, 25.97], [3.372, 0.042, 24.147], [8.623, 6.413, 24.45], [1.622, 2.527, 25.903], [4.18, 4.848, 18.348], [9.044, 8.129, 17.325], [8.623, 10.224, 25.967], [10.373, 5.297, 24.157], [7.025, 8.333, 21.86], [10.372, 9.077, 25.545], [3.407, 8.078, 21.874], [3.636, 6.615, 20.334], [5.123, 2.526, 25.905], [10.365, 2.573, 23.952], [8.634, 5.563, 20.453], [5.123, 4.967, 25.968], [10.402, 7.927, 21.82], [10.364, 7.824, 23.964], [8.62, 7.781, 25.925], [6.861, 9.988, 20.499], [6.871, 2.571, 23.95], [5.771, 6.622, 17.665], [8.622, 1.16, 24.435], [6.744, 3.084, 21.821], [5.125, 6.409, 24.446], [6.874, 3.82, 25.538], [6.573, 4.62, 20.421], [1.882, 9.479, 16.577], [8.609, 4.063, 21.977], [4.932, 10.459, 20.203], [3.373, 9.076, 25.542], [6.875, 5.296, 24.155], [1.624, 10.223, 25.964], [10.266, 2.857, 21.763], [5.122, 10.222, 25.964], [1.62, 7.781, 25.917], [8.624, 4.969, 25.971], [5.436, 6.04, 19.598], [3.385, 2.39, 21.832], [6.873, 9.075, 25.544], [5.08, 9.37, 18.472], [1.623, 6.41, 24.447], [6.874, 0.042, 24.15], [3.37, 7.82, 23.961], [8.569, 6.742, 22.296], [10.281, 6.611, 20.402], [5.179, 1.795, 19.044], [9.814, 3.796, 19.784], [6.104, 7.695, 14.917], [1.612, 10.48, 20.814], [7.249, 9.014, 16.85], [6.218, 1.467, 16.572], [4.477, 5.939, 14.571], [8.334, 6.674, 15.848], [10.384, 2.605, 18.296], [3.321, 1.222, 17.329], [7.081, 3.843, 17.907], [10.477, 6.075, 11.707], [1.614, 1.27, 22.304], [4.191, 3.37, 16.542], [6.832, 6.172, 14.221], [8.86, 1.422, 22.231], [1.901, 7.644, 16.272], [6.984, 7.145, 20.261], [3.626, 7.222, 16.851], [3.556, 3.743, 20.276], [4.496, 5.298, 16.493], [6.298, 4.967, 15.839], [8.261, 4.533, 14.5], [0.189, 5.302, 14.406], [3.211, 6.56, 13.411], [3.487, 1.497, 14.297], [0.491, 1.183, 17.123], [9.414, 5.035, 13.017], [1.651, 9.174, 22.27], [4.614, 9.808, 15.733], [5.554, 8.521, 16.867], [6.956, 2.086, 18.26], [8.214, 5.002, 16.695], [8.559, 5.999, 18.267], [2.381, 5.301, 15.82], [2.389, 4.909, 13.178], [0.15, 1.446, 20.16], [1.409, 2.972, 14.674], [0.44, 7.124, 17.192], [4.44, 1.144, 15.907], [3.526, 2.931, 18.49]]}, "structure_after_r2SCAN": {"cell_angstrom": [10.5, 10.5, 31.0], "elements": "O Si Si Si O O O Si O O O Si Si O Si O Si Si Si O Si O O Si O O O Si Si O O O O O Si O O Si O O Si O O O O Si O O Si O O O O Si O Si O O O Si Si O O Si O O O O O O O O O O O O O O O Hf O O O Hf O O O Hf O O Hf O Hf O O O O Hf O O O Hf O O Hf O O Hf Hf Hf O O O Hf O Hf O O O O O Hf Hf Hf Hf O O O Hf Hf O O Hf O O O Hf Hf Hf O Hf O O O O O O O Nb O O O O Nb O O O O O Nb O Nb O O O Nb O O O Nb O O Nb O O Nb Nb Nb O O O O O O Nb Nb", "tags": "001111000001101110010001101001100011101001111100110101001111100011011110122121111112121212212111211222211221211221212212121221111222122211212221111111111111111111111111111111111111111111", "positions_angstrom": [[3.377, 3.662, 5.707], [4.443, 4.417, 6.69], [7.225, 6.692, 8.855], [2.001, 1.482, 13.838], [7.676, 9.804, 11.262], [2.149, 7.518, 11.573], [4.053, 10.207, 8.155], [3.452, 9.07, 7.152], [10.32, 10.194, 5.52], [0.429, 7.787, 6.803], [9.6, 4.135, 7.018], [0.78, 10.24, 16.009], [4.399, 10.293, 9.728], [0.727, 4.237, 5.063], [1.716, 4.385, 14.573], [3.257, 0.683, 10.43], [0.529, 7.429, 11.119], [1.226, 7.245, 8.152], [0.24, 4.218, 8.137], [3.184, 1.042, 19.968], [5.361, 7.169, 6.635], [0.87, 9.965, 7.975], [9.397, 2.346, 5.029], [8.774, 9.058, 10.378], [0.782, 1.369, 9.799], [4.699, 8.564, 6.248], [8.211, 1.781, 10.376], [9.644, 3.925, 5.431], [10.428, 0.563, 8.65], [10.046, 9.226, 16.019], [9.286, 10.148, 9.295], [4.219, 6.012, 6.568], [7.773, 5.666, 7.662], [6.551, 6.678, 5.643], [2.109, 1.77, 10.675], [5.171, 3.884, 10.603], [9.982, 3.726, 9.49], [0.819, 9.331, 6.475], [1.16, 0.271, 14.516], [2.749, 7.837, 7.99], [1.814, 3.294, 5.909], [8.273, 7.772, 9.46], [1.758, 1.647, 12.262], [2.187, 7.534, 14.358], [6.088, 5.137, 12.682], [3.602, 7.349, 10.722], [6.019, 4.172, 6.298], [0.948, 5.666, 8.248], [6.987, 0.813, 11.14], [5.838, 0.434, 9.966], [9.992, 1.498, 7.397], [9.932, 8.568, 11.458], [1.41, 1.772, 5.499], [3.826, 4.263, 9.776], [2.364, 9.515, 6.024], [7.235, 5.285, 6.153], [8.343, 6.446, 12.993], [2.62, 3.287, 10.292], [0.678, 7.738, 9.552], [9.044, 3.106, 10.687], [6.413, 4.758, 11.156], [4.112, 3.984, 8.215], [5.928, 7.349, 8.163], [10.37, 1.303, 5.815], [6.548, 5.995, 10.139], [9.934, 3.257, 12.071], [1.483, 3.366, 7.507], [6.466, 1.494, 12.421], [4.179, 8.726, 10.194], [7.96, 4.245, 11.176], [3.492, 5.888, 9.984], [8.346, 4.826, 5.036], [8.983, 8.988, 21.779], [3.528, 5.012, 24.024], [10.527, -0.239, 24.021], [0.373, 9.167, 20.149], [7.026, 7.54, 23.834], [8.875, 1.165, 18.201], [1.87, 2.989, 18.222], [3.41, 4.926, 21.669], [5.015, 6.273, 22.252], [1.864, 3.541, 21.93], [3.279, 9.124, 20.152], [10.528, 3.538, 25.41], [9.809, 3.543, 16.873], [8.776, 2.244, 25.781], [8.936, 8.958, 18.819], [1.777, 0.875, 24.304], [4.972, 3.612, 22.205], [5.276, 7.497, 25.79], [3.528, 3.537, 25.407], [7.506, 1.741, 20.123], [5.279, 0.874, 24.304], [4.494, 7.088, 12.071], [1.978, 6.335, 22.212], [5.239, 8.871, 21.779], [3.526, 2.286, 23.821], [8.913, -0.097, 20.199], [5.284, 1.083, 21.929], [1.781, 4.685, 25.841], [3.527, -0.241, 24.018], [8.777, 6.13, 24.321], [1.776, 2.244, 25.775], [4.424, 4.571, 18.279], [9.184, 7.906, 17.248], [8.778, 9.941, 25.838], [10.528, 5.014, 24.028], [7.188, 8.088, 21.751], [10.526, 8.794, 25.417], [3.558, 7.82, 21.741], [3.784, 6.366, 20.2], [5.277, 2.243, 25.776], [10.52, 2.29, 23.823], [8.793, 5.31, 20.35], [5.278, 4.684, 25.84], [10.565, 7.671, 21.691], [10.518, 7.541, 23.835], [8.774, 7.498, 25.796], [7.019, 9.755, 20.442], [7.026, 2.288, 23.822], [5.954, 6.404, 17.558], [8.777, 0.877, 24.307], [6.882, 2.843, 21.696], [5.279, 6.126, 24.318], [7.029, 3.536, 25.409], [6.734, 4.383, 20.312], [2.034, 9.278, 16.531], [8.759, 3.799, 21.876], [5.094, 10.219, 20.099], [3.527, 8.793, 25.413], [7.029, 5.013, 24.026], [1.778, 9.94, 25.835], [10.424, 2.606, 21.654], [5.276, 9.939, 25.836], [1.774, 7.498, 25.788], [8.779, 4.686, 25.842], [5.612, 5.824, 19.496], [3.535, 2.128, 21.709], [7.027, 8.792, 25.416], [5.255, 9.164, 18.386], [1.777, 6.127, 24.318], [7.028, -0.241, 24.021], [3.525, 7.537, 23.833], [8.727, 6.481, 22.176], [10.443, 6.358, 20.277], [5.35, 1.582, 18.934], [9.977, 3.564, 19.688], [6.247, 7.572, 14.845], [1.761, 10.225, 20.68], [7.395, 8.826, 16.784], [6.373, 1.283, 16.441], [4.585, 5.868, 14.556], [8.429, 6.488, 15.804], [10.532, 2.392, 18.19], [3.512, 0.993, 17.208], [7.216, 3.619, 17.81], [10.576, 5.993, 11.676], [1.784, 0.992, 22.182], [4.306, 3.163, 16.418], [6.925, 6.026, 14.169], [9.037, 1.145, 22.113], [2.053, 7.434, 16.286], [7.161, 6.918, 20.151], [3.767, 7.009, 16.891], [3.681, 3.494, 20.173], [4.611, 5.08, 16.417], [6.396, 4.758, 15.732], [8.387, 4.38, 14.446], [0.318, 5.153, 14.363], [3.324, 6.435, 13.36], [3.586, 1.31, 14.19], [0.657, 0.972, 17.043], [9.532, 4.914, 12.965], [1.8, 8.914, 22.145], [4.748, 9.608, 15.646], [5.708, 8.312, 16.765], [7.118, 1.849, 18.122], [8.337, 4.785, 16.595], [8.704, 5.758, 18.182], [2.505, 5.106, 15.803], [2.53, 4.759, 13.158], [0.324, 1.214, 20.044], [1.528, 2.811, 14.654], [0.576, 6.911, 17.171], [4.602, 0.945, 15.752], [3.686, 2.678, 18.371]]}, "run_times": ["melt and quench of 2 cells with the learned potential PET-MAD, 64 runs (186 atoms): 3,165 to 6,610 s each on 4 vCPUs (AMD EPYC, Intel Xeon).", "r²SCAN relaxation, 128 runs (186 atoms): 113 to 1,153 s each on 16 vCPUs (AMD EPYC, Intel Xeon).", "HSE06 single point, 4 runs (186 atoms): 591 to 1,228 s each on 16 vCPUs (AMD EPYC, Intel Xeon)."]}